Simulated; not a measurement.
{"formula": "Mg2GeO4", "space_group": "Pnma", "property": "refractive index and optical absorption", "method": {"name": "r²SCAN by independent particles, moved to HSE06's gap, without excitons, local fields, phonons or spin–orbit coupling", "program": "dft", "known_error": "In our tests on 54 crystals with direct gaps over 1.2 eV, it missed the refractive index measured below the gap by 3% on average, while Abbe numbers were about a quarter too high, and absorption near the edge was often only half the measured."}, "notes": ["The remaining notes are on the crystal's structure and ground state.", "A real form can lie above another if it is made at high pressure or temperature. DFT can also misrank two forms, as r²SCAN puts rutile above anatase, and hcp Co above bcc.", "The gap in r²SCAN is typically 20 to 30% too narrow, by our tests."], "values": {"refractive_index_at_long_wavelengths": 1.71, "electronic_permittivity": 2.91, "refractive_index_at_589_nm": 1.73, "refractive_index_at_589_nm_by_polarisation": {"along a": 1.7, "along b": 1.71, "along c": 1.77}, "birefringence_at_long_wavelengths": 0.066, "birefringence_at_589_nm": 0.069, "abbe_number": 55, "onset_of_direct_absorption_at_1_per_μm_eV": 5.57, "onset_above_band_gap_eV": 0.1, "onset_of_direct_absorption_at_10_per_μm_eV": 6.18, "direct_absorption_at_589_nm_per_μm": 0, "efficiency_of_an_ideal_solar_cell_0.5_μm_thick_by_direct_absorption_percent": 0.0}, "measured": ["Measured: refractive index 1.763 (orthorhombic, at 589 nm, greatest principal value).", "Measured: refractive index 1.717 (olivine, at 589 nm, middle principal value).", "Measured: refractive index 1.698 (powder, at 589 nm, least principal value, grain immersion in white light).", "Measured: refractive index 1.717 (powder, at 589 nm, middle principal value, grain immersion in white light).", "Measured: refractive index 1.765 (olivine, at 589 nm, greatest principal value)."], "structure": {"cell": {"a": 10.293, "b": 6.023, "c": 4.913}, "sites": [["Mg", "4a", 0, 0, 0], ["Mg", "4c", 0.2243, 0.25, 0.4928], ["Ge", "4c", 0.4053, 0.25, 0.9356], ["O", "4c", 0.06, 0.25, 0.7292], ["O", "4c", 0.4082, 0.25, 0.2883], ["O", "8d", 0.1647, 0.521, 0.2661]], "relaxed_in": "r²SCAN", "starting_structure": "a calculated one from the Materials Project"}, "ground_state": {"method": "r²SCAN", "program": "dft", "energy_above_hull_meV_per_atom": 18, "magnetic_order": "none"}, "notes_on_the_results": {"notes": ["Every transition is moved up by 1.12 eV, which makes the least direct gap 5.47 eV, as in HSE06. That is also its band gap.", "The transition across r²SCAN's least direct gap, at Γ, is forbidden or nearly so: its Kane energy 2|p|²/m is under 0.01 eV. The first transition at that point whose mean Kane energy is 1 eV or more lies 0.05 eV higher.", "Some polarisation reaches 1 per μm at 5.53 eV, and at 5.89 eV all of them do, a spread of 0.36 eV. By axis, it is first reached at 5.53 eV along a, 5.66 eV along b and 5.89 eV along c.", "Up to 12 eV, the mean ε₂, smoothed, has a peak of 2.1 at 10.1 eV.", "The onsets share the error of HSE06's gap. In our tests on crystals other than halides to which it gave 4 to 6 eV, HSE06 missed 14 measured band gaps by 0.4 eV on average, nearly always too narrow, and 28 edges of absorption by as much, either way.", "The remaining notes are on the crystal's structure and ground state.", "The crystal lies 18 meV per atom above another structure of this formula, a measured one (COD 9010486) in space group Fd-3m."]}, "run_times": {"this_property": ["HSE06 single point (28 atoms, 16 k-points): 57 s on 16 vCPUs (AMD EPYC).", "r²SCAN single point with independent-particle optics, 2 runs (28 atoms, 60 k-points): 31 s (1 k-point for the optics, 44 empty bands) and 6.3 min (72 empty bands) on 4 vCPUs (AMD EPYC).", "Together these used 43 vCPU-minutes."]}}